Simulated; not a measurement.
{"formula": "Cu4CdZnSn2S8", "space_group": "P-42m", "property": "point defect", "of": {"defect": "Sn vacancy", "site": ["Sn", "1d", 0.5, 0.5, 0]}, "method": {"name": "HSE06 supercell at one k-point, with the atoms held where r²SCAN left them after a search in PBEsol, and corrected for its size", "program": "VASP 6.6.1, with our DFT code for the band gap and the permittivities, and pydefect 0.10.1 for the correction"}, "notes": ["Only the nearest neighbours are listed, so longer bonds may be left out.", "The remaining notes are on the crystal's structure and ground state.", "r²SCAN puts Cu's and Ag's filled d levels too high, so such a compound's gap is typically 0.6 to 1.1 eV too narrow, and can close."], "caution": "Some of these results are doubtful; see the notes after them.", "values": {"host_band_gap_eV": 1.14, "stable_charges": [1, 0, -1, -2], "transition_levels": [{"charges": "+1/0", "above_valence_band_eV": 0.67, "below_conduction_band_eV": 0.47}, {"charges": "0/-1", "above_valence_band_eV": 1.04, "below_conduction_band_eV": 0.1}, {"charges": "-1/-2", "above_valence_band_eV": 1.07, "below_conduction_band_eV": 0.07}]}, "structure": {"cell": {"a": 5.488, "c": 10.894}, "sites": [["Cu", "4m", 0, 0.5, 0.256], ["Cd", "1a", 0, 0, 0], ["Zn", "1b", 0.5, 0.5, 0.5], ["Sn", "1c", 0, 0, 0.5], ["Sn", "1d", 0.5, 0.5, 0], ["S", "4n", 0.2569, 0.2569, 0.142], ["S", "4n", 0.2558, 0.2558, 0.6303]], "relaxed_in": "r²SCAN", "starting_structure": "a calculated one from the Materials Project"}, "ground_state": {"method": "r²SCAN", "program": "our DFT code", "energy_above_hull_meV_per_atom": 10, "magnetic_order": "none"}, "notes_on_the_results": {"notes": ["Charges from +2 to −4 were calculated, in a supercell of 64 atoms whose images lie 11.0 Å apart. There, at one mean-value k-point, away from Γ, VASP relaxed 43 defect structures with PBEsol, and then, with r²SCAN, the best at each charge that the defect held. A relaxation stops, often at its first step in the second functional, once it is predicted to gain under 4 meV more in the first or 8 meV in the second, and that gain is counted. One that runs out of steps may have up to 50 meV left. The size correction (after Kumagai and Oba) uses a static permittivity of 11.0 to 11.5 by axis, from our DFT code's perturbation theory with r²SCAN. That functional gives this crystal a direct gap of only 0.31 eV, so the permittivity is a rough one, from a coarse k-mesh that avoids the points of high symmetry. Of two sites it is on the one that is lowest at a charge of −4, by 0.01 eV in PBEsol. Its other charges were started only there, and on another site its levels may differ.", "VASP then ran HSE06 on seven of the defect's structures and on the perfect cell, with the atoms held. Those are the states that were stable in r²SCAN or might become so, and the hybrid hasn't tested any other charge. The valence-band top is the perfect cell's highest level, moved by r²SCAN's step from its k-point to the true top, and the gap of 1.1 eV is HSE06's by our DFT code. These values leave out spin–orbit coupling, which narrows the ground state's gap by 0.02 eV.", "As the Fermi level rises through the gap, the defect's charge goes from +1 to 0, then −1, then −2. (+1/0) lies 0.67 eV above the valence-band top and 0.47 eV below the conduction-band bottom. (0/−1) lies 1.04 eV above the valence-band top and 0.10 eV below the conduction-band bottom. (−1/−2) lies 1.07 eV above the valence-band top and 0.07 eV below the conduction-band bottom.", "Counting from the valence-band top, the study from r²SCAN's energies, in the same gap, has (+2/+1) at 0.33 eV; (+1/0) at 0.75 eV; (0/−2) at 0.97 eV. Not all of that study's levels are settled.", "At a charge of −2, one S atom nearby moves 1.0 Å towards the site, and then has 1 S at 2.13 Å, 1 Cu at 2.28 Å and 1 Cd at 2.48 Å, while one other S atom moves 0.9 Å towards the site. At a charge of −1, with one unpaired electron and 70% of the atoms' spin on two S and three Cu, one S atom nearby moves 1.0 Å towards the site, and then has 1 S at 2.13 Å, 1 Cu at 2.29 Å and 1 Cd at 2.49 Å, while one other S atom moves 1.0 Å towards the site. At a charge of 0, one S atom nearby moves 2.3 Å, into the empty site, and then has 2 S at 2.12 Å. At a charge of +1, with one unpaired electron and 40% of the atoms' spin on one S, one S atom nearby moves 2.6 Å, into the empty site, and then has 2 S at 2.11 Å.", "At a charge of −2 or above, the vacancy's holes can bond the anions around it in many ways. So further starting structures brought those anions together, or moved one towards the empty site. The most promising new structures, if any, were also relaxed in r²SCAN, and count where it finds them clearly lower. A still lower one isn't ruled out. That near the conduction-band bottom, and at so high a charge, (−1/−2) may not lie in the gap at all, given the error of the correction for the cell's size.", "The charge −1 is stable by only 0.02 eV, which is within this method's error, so it may not be stable at all."], "on_the_method": {"known_error": "This sort of defect wasn't checked systematically, but donors' levels deeper than 0.1 eV were 0.3 eV from measured ones on average, and anion vacancies' 0.5 eV."}}, "run_times": {"this_property": ["Our DFT code, r²SCAN single point (16 atoms, 36 k-points): 11 s on 4 vCPUs (Intel Xeon).", "Our DFT code, HSE06 single point with band energies (16 atoms, 75 k-points, bands at 4 k-points): 4.2 min on 16 vCPUs (Intel Xeon).", "Our DFT code, r²SCAN single point with band energies (16 atoms, 64 k-points, bands at 4 k-points): 12 s on 4 vCPUs (Intel Xeon).", "Our DFT code, r²SCAN DFPT permittivity and Born charges with their ground state (16 atoms, 32 k-points): 3.0 min on 16 vCPUs (Intel Xeon).", "Our DFT code, r²SCAN DFPT Γ-point phonons with their ground state (16 atoms, 32 k-points): 17 min on 16 vCPUs (Intel Xeon).", "pydefect, finite-size charge corrections, 50 runs: 1 to 4 s each on 4 vCPUs, summing to 1.8 min.", "Its runs, timed or not, include those on the perfect crystal, and the semilocal search for the defect's structures."]}}